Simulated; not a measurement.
{"formula": "Sr3In11", "space_group": "Immm", "property": "vacancy", "of": {"defect": "Sr vacancy", "site": ["Sr", "4i", 0, 0, 0.3138], "charge": 0}, "method": {"name": "r²SCAN supercell, relaxed in a fixed cell", "program": "dft", "known_error": "In 25 pure metals the vacancy's energy was 0.3 eV from the measured one on average and up to 1.1 eV off; no alloy or metallic compound was checked, and of magnetic compounds only two oxides, whose O vacancies were 0.3 and 0.9 eV too high."}, "notes": ["It is in a supercell of 56 atoms that repeats every 9.8 Å.", "Its cell was run without spin, so no moment was looked for.", "In the compound the chemical potential of Sr is at most its element's, and wherever it is lower, the vacancy costs less by as much.", "An element's sites are numbered in the order in which the structure lists them."], "values": {"formation_energy_with_its_atom_put_in_its_element_eV": 2.29, "the_same_with_no_atom_moved_eV": 2.47, "element_as": "fcc Sr (space group Fm-3m, ferromagnetic in r²SCAN, unlike the real metal; the moments lower that metal by about 8 meV per Sr atom)", "change_of_net_moment_muB": null}, "structure": {"cell": {"a": 4.894, "b": 11.352, "c": 14.349}, "sites": [["Sr", "2a", 0, 0, 0], ["Sr", "4i", 0, 0, 0.3138], ["In", "2d", 0.5, 0, 0.5], ["In", "4h", 0, 0.2, 0.5], ["In", "8l", 0, 0.2755, 0.1476], ["In", "8l", 0, 0.374, 0.341]], "relaxed_in": "r²SCAN", "starting_structure": "a calculated one from the Materials Project"}, "ground_state": {"method": "r²SCAN", "program": "dft", "energy_above_hull_meV_per_atom": 7, "magnetic_order": "none"}, "notes_on_the_results": {"notes": ["Of the sites that DFT relaxed, the cheapest is Sr2. The energy with no atom moved is rough, since it adds the gain by relaxing as found on the relaxation's coarser k-points.", "Relaxing moves the nearest atoms: 14 In by 0.01 to 0.13 Å inwards.", "The final run's finer k-points raised the vacancy's energy by 0.11 eV, which is included. The vacancy is set against the supercell relaxed without it, which lies 0.02 eV above the undistorted crystal. A learned potential (PET-OMat) gave DFT its first guesses, and found no other low minimum by pushing the atoms around this vacancy. Also relaxed: Sr1, 0.26 eV higher (its largest move is In's 0.09 Å). That comparison is only on the relaxation's coarser k-points."]}, "run_times": {"this_property": ["The learned potential PET-OMat, relaxations of a supercell with a vacancy (55 atoms, 2 defect positions): 35 s on 16 vCPUs (AMD EPYC).", "r²SCAN relaxation in a fixed cell, 3 runs (12 k-points, 4 steps): from 33 s to 48 s (both of those: 55 atoms) on 16 vCPUs (AMD EPYC), summing to 2.1 min.", "r²SCAN single point, 5 runs: from 23 s (55 atoms, 12 k-points) to 2.6 min (55 atoms, 96 k-points) on 16 vCPUs (AMD EPYC), summing to 6.6 min.", "r²SCAN single point (14 atoms, 48 k-points): 16 s on 4 vCPUs (AMD EPYC).", "Together these used 2.5 vCPU-hours.", "Its runs, timed or not, include those on the perfect crystal, but not any shared ones behind its element's energy."]}}